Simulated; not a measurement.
{"formula": "EuSnF7", "space_group": "P2_1/c", "property": "effective masses", "method": {"name": "r²SCAN without spin–orbit coupling or phonons, as the bare bands' conductivity masses, averaged over each edge's carriers at 300 K", "program": "The DFT code and BoltzTraP2 26.3.1"}, "notes": ["A carrier's mass is the harmonic mean over directions.", "The distance to the next band is the least at one k-point, among the states within 0.1 eV of the edge.", "A density-of-states mass is that of one band with both spins which would hold as many carriers.", "Spin–orbit coupling on its heavy atoms can change the masses markedly.", "The moments are held in their order, which a real crystal may have lost at 300 K. Another order, even of nearly the same energy, can halve or double a heavy mass.", "Values are capped at 50 mₑ. A heavier mass is only rough, and the interpolation's noise can make it far too light.", "Coordinates of k are in the reciprocal axes of the conventional cell.", "The remaining notes are on the crystal's structure and ground state.", "r²SCAN puts Eu's filled 4f levels too high, which narrows the gap of a compound of divalent Eu or closes it, and its volume can be 5% too small. It also binds trivalent Eu too weakly, by about 0.6 eV for each Eu atom beyond its usual error, in our test against measurement.", "Beside the open 4f shell of trivalent Ce, Eu or Yb, the gap in r²SCAN usually opens at the 4f levels, and was 4 to 8 times too narrow in our tests on five oxides.", "With spin–orbit coupling a gap in r²SCAN is usually too narrow, so it needn't be nearer the real one than the gap without.", "r²SCAN can choose the wrong magnetic order, or give one to a crystal that really has none."], "caution": "Some of these results are doubtful; see the notes after them.", "values": {"electron_mass_mₑ": "over 50", "electron_masses_by_direction_mₑ": {"along b": "over 50", "at 3° from a": "over 50", "at 3° from the normal to the ab plane": "over 50"}, "electron_density_of_states_mass_mₑ": 16, "effective_density_of_conduction_states_at_300_K_per_cm3": 1.6e+21, "conduction_bottom_at": "Γ", "distance_to_the_next_conduction_band_of_its_spin_eV": 0.0, "distance_to_the_conduction_bottom_of_the_other_spin_eV": 3.73, "hole_mass_mₑ": "over 50", "hole_masses_by_direction_mₑ": {"along b": "over 50", "at 4° from [10−1]": "over 50", "at 15° from [101]": "over 50"}, "hole_density_of_states_mass_mₑ": 27, "effective_density_of_valence_states_at_300_K_per_cm3": 3.5e+21, "valence_top_at": "zone-boundary point k = (0.5, 0, 0)", "distance_to_the_next_valence_band_of_its_spin_eV": 0.0, "distance_to_the_valence_top_of_the_other_spin_eV": 1.2}, "structure": {"cell": {"a": 9.043, "b": 5.621, "c": 12.167, "beta": 118.07}, "sites": [["Eu", "4e", 0.1876, 0.2417, 0.2656], ["Sn", "4e", 0.2724, 0.7424, 0.0434], ["F", "4e", 0.0265, 0.737, 0.9472], ["F", "4e", 0.0366, 0.5931, 0.7353], ["F", "4e", 0.259, 0.5485, 0.1738], ["F", "4e", 0.269, 0.0239, 0.1384], ["F", "4e", 0.2825, 0.0523, 0.4582], ["F", "4e", 0.2876, 0.5527, 0.4179], ["F", "4e", 0.4819, 0.2302, 0.3606]], "relaxed_in": "r²SCAN", "starting_structure": "a calculated one from the Materials Project"}, "ground_state": {"method": "r²SCAN", "program": "dft", "energy_above_hull_meV_per_atom": 0, "magnetic_order": "ferromagnetic", "kind_of_order_is_decided_in_this_method": false}, "notes_on_the_results": {"notes": ["Electrons, whose edge lies at Γ: 58 mₑ along b, 120 at 3° from a and 260 at 3° from the normal to the ab plane, with a harmonic mean of 100. Their density-of-states mass, that of one band with both spins which would hold as many carriers as all their valleys do, is 16.1 mₑ. At the edge's own wavevector, the next band of its spin lies 0.02 eV higher. Among the states within 0.1 eV of the edge, that vertical distance falls to zero. The other spin's edge lies about 3.73 eV higher.", "The valence band comes within 0.02 eV of its top at Γ too.", "Holes, whose edge lies at the zone-boundary point k = (0.5, 0, 0): 99 mₑ along b, 550 at 4° from [10−1] and 1000 at 15° from [101], with a harmonic mean of 230. Their band comes within 0.02 eV of that edge at Γ, where the gap counts as direct. Their density-of-states mass, that of one band with both spins which would hold as many carriers as all their valleys do, is 26.7 mₑ. At the edge's own wavevector, the next band of its spin lies 0.02 eV lower. Among the states within 0.1 eV of the edge, that vertical distance falls to zero. The other spin's edge lies about 1.20 eV lower.", "The gap of these bands, 0.91 eV, is well under HSE06's, 5.10, so their edges may be other states than the real ones, or have other shapes.", "The remaining notes are on the crystal's structure and ground state.", "Its Eu has a moment of about 6 μB, which marks it as trivalent, or nearly so. The real trivalent ion has no moment in its ground state, since its orbital moment, which is left out here, cancels its spin. r²SCAN also puts its one empty majority-spin 4f level at or just above the Fermi level, which closes any real gap or makes it far too narrow.", "The magnetic order is undecided, since the lowest states are too close to rank with confidence.", "The ground state's band edges weren't searched for again with spin–orbit coupling, so its gap with that may be too wide."], "on_the_method": {"known_error": "We have no test on magnets or on bands as narrow as its electrons' and holes', whose masses depend strongly on the functional, and whose real carriers often hop as small polarons."}}, "run_times": {"this_property": ["r²SCAN single point with band energies, 6 runs (36 atoms, 96 k-points, spin-polarised): from 57 s (bands at 33 k-points) to 2.0 min (bands at 160 k-points) on 16 vCPUs (AMD EPYC), summing to 9.7 min.", "BoltzTraP2, band interpolation and Boltzmann transport (36 atoms, 16 bands, 33 irreducible k-points): 4 s on 4 vCPUs (AMD EPYC).", "Together these used 2.6 vCPU-hours."]}}